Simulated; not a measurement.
{"formula": "RbLiNd2Mo4O16", "space_group": "C2/c", "property": "electric field gradients and quadrupole couplings", "method": {"name": "r²SCAN", "program": "our DFT code", "known_error": "In our tests on 74 crystals, 83 quadrupole couplings of various elements lay typically 10% from the measured ones, and within 25% four times in five, though small ones can be far off."}, "notes": ["The gradients are for atoms at rest. Vzz is the tensor's principal value of largest size. A coupling is the size of eQVzz/h, for the isotope's tabulated quadrupole moment Q (Stone, IAEA, INDC(NDS)-0833, 2021). A site's number counts its element's sites in the structure's order.", "Any hyperfine field from the 4f moments of Nd is left out.", "The remaining notes are on the crystal's structure and ground state.", "Nd is calculated as trivalent, with its 4f electrons held in the core, so their moment and levels are left out. Its PAW file is pslibrary's, regenerated with an added f projector that was set by agreement with VASP.", "The gap in r²SCAN is usually too narrow, but the 4f levels that are left out, above all Pr's and Tb's, can really lie inside a wide gap, and make the real one narrower still."], "caution": "Some of these results are doubtful; see the notes after them.", "values": {"sites": {"Rb": {"Vzz_1e21_V_per_m2": -6.03, "asymmetry": 0.64, "isotope": "87Rb", "quadrupole_coupling_size_MHz": 19.5, "highest_NQR_line_MHz": 10.4}, "Li": {"Vzz_1e21_V_per_m2": 0.154, "asymmetry": 0.41, "Vzz_axis": "at 71° to its shortest bond (to O)", "isotope": "7Li", "quadrupole_coupling_size_MHz": 0.149, "highest_NQR_line_MHz": 0.077}, "Nd": {"Vzz_1e21_V_per_m2": null}, "Mo1": {"Vzz_1e21_V_per_m2": -4.14, "asymmetry": 0.78, "isotope": "95Mo", "quadrupole_coupling_size_MHz": 2.2, "highest_NQR_line_MHz": 0.605}, "Mo2": {"Vzz_1e21_V_per_m2": -7.31, "asymmetry": 0.92, "isotope": "95Mo", "quadrupole_coupling_size_MHz": 3.89, "highest_NQR_line_MHz": 1.04}, "O1": {"Vzz_1e21_V_per_m2": 2.07, "asymmetry": 0.35, "isotope": "17O", "quadrupole_coupling_size_MHz": 1.28, "highest_NQR_line_MHz": 0.375}, "O2": {"Vzz_1e21_V_per_m2": -2.53, "asymmetry": 0.73, "isotope": "17O", "quadrupole_coupling_size_MHz": 1.57, "highest_NQR_line_MHz": 0.433}, "O3": {"Vzz_1e21_V_per_m2": 3.66, "asymmetry": 0.31, "isotope": "17O", "quadrupole_coupling_size_MHz": 2.26, "highest_NQR_line_MHz": 0.667}, "O4": {"Vzz_1e21_V_per_m2": 3.27, "asymmetry": 0.34, "isotope": "17O", "quadrupole_coupling_size_MHz": 2.03, "highest_NQR_line_MHz": 0.595}, "O5": {"Vzz_1e21_V_per_m2": 2.87, "asymmetry": 0.93, "isotope": "17O", "quadrupole_coupling_size_MHz": 1.78, "highest_NQR_line_MHz": 0.475}, "O6": {"Vzz_1e21_V_per_m2": 1.95, "asymmetry": 0.87, "isotope": "17O", "quadrupole_coupling_size_MHz": 1.21, "highest_NQR_line_MHz": 0.326}, "O7": {"Vzz_1e21_V_per_m2": 3.2, "asymmetry": 0.83, "isotope": "17O", "quadrupole_coupling_size_MHz": 1.98, "highest_NQR_line_MHz": 0.538}, "O8": {"Vzz_1e21_V_per_m2": 2.62, "asymmetry": 0.89, "isotope": "17O", "quadrupole_coupling_size_MHz": 1.62, "highest_NQR_line_MHz": 0.437}}}, "structure": {"cell": {"a": 5.32, "b": 13.006, "c": 19.64, "beta": 93.24}, "sites": [["Rb", "4e", 0, 0.0343, 0.25], ["Li", "4e", 0, 0.3152, 0.25], ["Nd", "8f", 0.0007, 0.1464, 0.4664], ["Mo", "8f", 0.01, 0.2527, 0.6495], ["Mo", "8f", 0.0164, 0.4379, 0.093], ["O", "8f", 0.106, 0.4075, 0.3296], ["O", "8f", 0.1313, 0.1375, 0.8297], ["O", "8f", 0.1499, 0.3343, 0.0431], ["O", "8f", 0.169, 0.239, 0.5693], ["O", "8f", 0.2228, 0.4567, 0.6024], ["O", "8f", 0.2294, 0.2871, 0.7146], ["O", "8f", 0.2455, 0.0198, 0.54], ["O", "8f", 0.2366, 0.3444, 0.8651]], "relaxed_in": "r²SCAN", "starting_structure": "a calculated one from the Materials Project"}, "ground_state": {"method": "r²SCAN", "program": "our DFT code", "energy_above_hull_meV_per_atom": 0, "magnetic_order_without_4f_moments": "none"}, "notes_on_the_results": {"notes": ["In 10²¹ V/m², Vzz comes out as −4.54 (asymmetry 0.42) at Nd. That isn't given as a value, since the 4f electrons are frozen as a round shell, which leaves out their own gradient.", "Where the asymmetry is near 1, Vzz's sign and axis say little."]}, "run_times": {"this_property": ["Our DFT code, r²SCAN single point with electric field gradients (48 atoms, 75 k-points): 34 s on 16 vCPUs (AMD EPYC)."]}}